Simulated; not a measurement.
{"formula": "WTeS", "space_group": "F-43m", "property": "magnetic moments under pressure", "method": {"name": "r²SCAN, from cells of slightly less and more volume with the shape and atoms relaxed, at 0 K", "program": "dft", "known_error": "In our tests of r²SCAN on three strongly magnetic metals, the net moment's fall with pressure was within 12% of the measured one in two of them, but three times too small in YFe₂, and in 29 crystals whose d ln m/d ln V was 1 or more, another meta-GGA found no magnetic order in half, and typically differed by a factor of two in the rest."}, "notes": ["The values leave out spin–orbit coupling."], "caution": "Some of these results are doubtful; see the notes after them.", "values": {"log_moment_slope_with_log_volume": null, "hydrostatic_bulk_modulus_GPa": 67.5}, "structure": {"cell": {"a": 10.289}, "sites": [["W", "16e", 0.0973, 0.0973, 0.0973], ["Te", "16e", 0.3708, 0.3708, 0.3708], ["S", "16e", 0.8714, 0.8714, 0.8714]], "relaxed_in": "r²SCAN", "starting_structure": "a calculated one from the Alexandria database"}, "ground_state": {"method": "r²SCAN", "program": "dft", "energy_above_hull_meV_per_atom": 78, "magnetic_order": "ferromagnetic"}, "notes_on_the_results": {"notes": ["With 2% less and more volume (steps of 0.02 in ln V), and the shape and atoms relaxed, in the same magnetic order, the pressure changes by +1.41 and −1.28 GPa, which is a bulk modulus of 67.5 GPa.", "Its elastic constants didn't settle whether the structure is mechanically stable, and these results are for it with its symmetry kept.", "The remaining notes are on the crystal's structure and ground state.", "DFT often gives a metal weak moments that the real one lacks, so this one's may not be real.", "The moments vanish in a run with spin–orbit coupling, so the magnetic order that is given may exist only without it.", "The run with spin–orbit coupling was repeated from larger moments and by direct minimisation, which found no state that keeps the moments. No other order of spins was started. On the same coarse k-mesh, a run without the coupling has 69% of the ground state's largest moment, so these runs can't show what the coupling does to the ground state's own moments."]}, "run_times": {"this_property": ["r²SCAN relaxation in a fixed cell, 3 runs (12 atoms, 7×7×7 k-mesh, spin-polarised): from 11 s (1 step) to 39 s (5 steps) on 16 vCPUs (AMD EPYC), summing to 78 s."]}}